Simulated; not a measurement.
{"formula": "AgBi(SeO4)2", "space_group": "I-4", "property": "refractive index and optical absorption", "method": {"name": "r²SCAN with spin–orbit coupling, by independent particles, with the shift that would give HSE06's gap without the coupling, and without excitons, local fields or phonons", "program": "dft", "known_error": "In our tests it missed 15 measured gaps of compounds of Tl, Pb or Bi by 0.4 eV on average, mostly too low, and eight refractive indices were 4% too high."}, "notes": ["Each transition is smeared by 0.1 eV, which limits how well an onset is placed.", "The remaining notes are on the crystal's structure and ground state.", "r²SCAN puts Cu's and Ag's filled d levels too high, so such a compound's gap is typically 0.8 to 1.5 eV too narrow, and can close.", "With spin–orbit coupling a gap in r²SCAN is usually too narrow, so it needn't be nearer the real one than the gap without."], "structure": {"cell": {"a": 5.12, "c": 11.748}, "sites": [["Ag", "2a", 0, 0, 0], ["Bi", "2c", 0, 0.5, 0.25], ["Se", "2b", 0, 0, 0.5], ["Se", "2d", 0, 0.5, 0.75], ["O", "8g", 0.1276, 0.2372, 0.4216], ["O", "8g", 0.1349, 0.7391, 0.8247]], "relaxed_in": "r²SCAN", "starting_structure": "a calculated one, made by putting other elements into a structure from the Materials Project or the Crystallography Open Database and relaxing it with the learned potential PET-OMat"}, "values": {"refractive_index_at_long_wavelengths": 2.12, "electronic_permittivity": 4.48, "refractive_index_at_589_nm": 2.2, "refractive_index_at_589_nm_by_polarisation": {"across c": 2.2, "along c": 2.19}, "birefringence_at_long_wavelengths": 0.016, "birefringence_at_589_nm": 0.012, "abbe_number": 16, "onset_of_direct_absorption_at_1_per_μm_eV": 3.03, "onset_above_band_gap_eV": 0.07, "onset_of_direct_absorption_at_10_per_μm_eV": 3.7, "direct_absorption_at_589_nm_per_μm": 0, "efficiency_of_an_ideal_solar_cell_0.5_μm_thick_by_direct_absorption_percent": 4.1}, "ground_state": {"method": "r²SCAN", "program": "dft", "energy_above_hull_meV_per_atom": 0, "magnetic_order": "none"}, "notes_on_the_results": {"notes": ["Every transition is moved up by 1.24 eV, which without the coupling would make the least direct gap 3.87 eV, as in HSE06. The coupling narrows r²SCAN's least direct gap by 0.89 eV, to 1.75 eV, which the shift makes 2.98 eV. It narrows r²SCAN's band gap by 0.66 eV, and the same change turns the 3.61 eV in HSE06 into 2.95 eV.", "The polarisations' onsets lie close together: their spread, from where one reaches 1 per μm to where all do, is 0.01 eV.", "Up to 10 eV, the mean ε₂, smoothed, has peaks of 4.3 at 5.2 eV and 4.1 at 7.0 eV.", "Sunlight (AM1.5G) offers 2.1 mA/cm² above the band gap of 2.95 eV, of which a film 500 nm thick on a mirror, with no reflection at its front, absorbs 1.7. With only the radiative loss of a perfect absorber with that gap, a film's efficiency would be 4.1%.", "Without the coupling, by the same functional and shift, absorption would reach 1 per μm at 3.87 eV, which is 0.26 eV above its band gap of 3.61 eV; the index at 589 nm would be 2.13; the Abbe number would be 24.1; a film's efficiency would be 0.1%.", "HSE06's own gap with the coupling is 2.85 eV, where this spectrum takes 2.95."]}, "run_times": {"this_property": ["r²SCAN single point (12 atoms, 75 k-points): 8 s on 4 vCPUs (AMD EPYC).", "HSE06 single point with band energies (12 atoms, 75 k-points, bands at 6 k-points): 34 s on 16 vCPUs (AMD EPYC).", "r²SCAN+SOC single point with band energies (12 atoms, 75 k-points, with a search for the band edges over many further k-points): 17 s on 16 vCPUs (AMD EPYC).", "r²SCAN+SOC single point with independent-particle optics (12 atoms, 5×5×5 k-mesh, 20×20×20 k-mesh for the optics, 70 empty bands): 21 min on 32 vCPUs (AMD EPYC).", "r²SCAN single point with independent-particle optics (12 atoms, 5×5×5 k-mesh, 20×20×20 k-mesh for the optics, 35 empty bands): 4.6 min on 16 vCPUs (AMD EPYC).", "r²SCAN single point with independent-particle optics (12 atoms, 128 k-points, 35 empty bands): 2.2 min on 4 vCPUs (AMD EPYC).", "Together these used 13 vCPU-hours."]}}